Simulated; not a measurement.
{"formula": "ZrSe3", "space_group": "Cmcm", "property": "infrared spectrum", "method": {"name": "r²SCAN+rVV10, from the harmonic vibrations at Γ and the Born charges, with the response to a field in r²SCAN", "program": "dft", "known_error": "In our tests of r²SCAN on 200 measured infrared and Raman lines of 41 crystals, half of the frequencies were within 1.6% and nine in ten within 7%, soft ones worst, but no intensity was compared with a measurement."}, "notes": ["By symmetry, the optical modes are 4Ag + 4B1g + B2g + 3B3g, seen in Raman spectra alone; 2B1u + 3B2u + 3B3u, seen in infrared spectra alone; and Au, seen in neither.", "Only a few kinds of bond are examined in naming a mode's motion, so it may also stretch others.", "The lines are at their harmonic, transverse frequencies. Stability away from Γ wasn't calculated. Intensities are areas, averaged over directions and for a mole of the formula as it's written. A relative one has the largest as 100, and is null where symmetry forbids the line. Brackets give the direction of the field that is absorbed. Only the main shares of the kinetic energy are given."], "caution": "The crystal's structure or ground state is in some doubt; see the notes after the results.", "structure": {"cell": {"a": 5.436, "b": 19.131, "c": 3.763}, "sites": [["Zr", "4c", 0, 0.173, 0.25], ["Se", "4c", 0, 0.7232, 0.25], ["Se", "8g", 0.2162, 0.9121, 0.25]], "relaxed_in": "r²SCAN+rVV10", "starting_structure": "a calculated one from the Alexandria database"}, "values": {"infrared_active_lines": 8, "strongest_line_cm-1": 188, "its_intensity_km_per_mol": 472, "total_intensity_km_per_mol": 662, "highest_polar_longitudinal_frequency_cm-1": 303, "lines": [{"frequency_cm-1": 34, "symmetry": "B1g", "relative_intensity": null, "raman_active": true, "kinetic_energy": "Se 99%"}, {"frequency_cm-1": 65, "symmetry": "B3u (∥ a)", "relative_intensity": 0, "raman_active": false, "kinetic_energy": "Se 93%", "motion": "turns Se₂ groups"}, {"frequency_cm-1": 68, "symmetry": "B2g", "relative_intensity": null, "raman_active": true, "kinetic_energy": "Se 100%", "motion": "turns Se₂ groups"}, {"frequency_cm-1": 69, "symmetry": "B3g", "relative_intensity": null, "raman_active": true, "kinetic_energy": "Se 75%, Zr 25%", "motion": "shifts Se₂ groups"}, {"frequency_cm-1": 70, "symmetry": "B1g", "relative_intensity": null, "raman_active": true, "kinetic_energy": "Se 65%, Zr 35%"}, {"frequency_cm-1": 72, "symmetry": "Au", "relative_intensity": null, "raman_active": false, "kinetic_energy": "Se 100%", "motion": "turns Se₂ groups"}, {"frequency_cm-1": 106, "symmetry": "Ag", "relative_intensity": null, "raman_active": true, "kinetic_energy": "Se 81%, Zr 19%", "motion": "shifts Se₂ groups"}, {"frequency_cm-1": 128, "symmetry": "B1u (∥ c)", "relative_intensity": 0, "raman_active": false, "kinetic_energy": "Se 100%"}, {"frequency_cm-1": 134, "symmetry": "B3g", "relative_intensity": null, "raman_active": true, "kinetic_energy": "Se 100%"}, {"frequency_cm-1": 138, "symmetry": "B3u (∥ a)", "relative_intensity": 7, "raman_active": false, "kinetic_energy": "Se 100%"}, {"frequency_cm-1": 172, "symmetry": "B2u (∥ b)", "relative_intensity": 0, "raman_active": false, "kinetic_energy": "Se 91%"}, {"frequency_cm-1": 176, "symmetry": "B1g", "relative_intensity": null, "raman_active": true, "kinetic_energy": "Se 87%"}, {"frequency_cm-1": 177, "symmetry": "Ag", "relative_intensity": null, "raman_active": true, "kinetic_energy": "Se 91%"}, {"frequency_cm-1": 185, "symmetry": "B3g", "relative_intensity": null, "raman_active": true, "kinetic_energy": "Zr 75%, Se 25%", "motion": "stretches Zr–Se"}, {"frequency_cm-1": 188, "symmetry": "B1u (∥ c)", "relative_intensity": 100, "raman_active": false, "kinetic_energy": "Zr 72%, Se 28%", "motion": "stretches Zr–Se"}, {"frequency_cm-1": 210, "symmetry": "B1g", "relative_intensity": null, "raman_active": true, "kinetic_energy": "Zr 51%, Se 49%", "motion": "stretches Zr–Se"}, {"frequency_cm-1": 223, "symmetry": "B3u (∥ a)", "relative_intensity": 19, "raman_active": false, "kinetic_energy": "Zr 65%, Se 35%", "motion": "stretches Zr–Se"}, {"frequency_cm-1": 228, "symmetry": "Ag", "relative_intensity": null, "raman_active": true, "kinetic_energy": "Zr 58%, Se 42%", "motion": "stretches Zr–Se"}, {"frequency_cm-1": 249, "symmetry": "B2u (∥ b)", "relative_intensity": 5, "raman_active": false, "kinetic_energy": "Se 53%, Zr 47%", "motion": "stretches Zr–Se"}, {"frequency_cm-1": 298, "symmetry": "B2u (∥ b)", "relative_intensity": 8, "raman_active": false, "kinetic_energy": "Se 84%, Zr 16%", "motion": "stretches Se–Se"}, {"frequency_cm-1": 302, "symmetry": "Ag", "relative_intensity": null, "raman_active": true, "kinetic_energy": "Se 86%", "motion": "stretches Se–Se"}]}, "ground_state": {"method": "r²SCAN+rVV10", "program": "dft", "energy_above_hull_meV_per_atom": 6, "magnetic_order": "none"}, "notes_on_the_results": {"notes": ["The Born charges, as means over directions and each element's atoms, are 3.33 for Zr and −1.11 for Se. A line's dipole needn't follow from the mean Born charges, since their principal values run from 1.83 to 5.63 for Zr and from −2.48 to −0.08 for Se.", "The remaining notes are on the crystal's structure and ground state.", "The crystal lies 6 meV per atom above another structure of this formula, a measured one (COD 1538873) in space group P2_1/m.", "At its size, the gap in r²SCAN+rVV10 is typically 20 to 40% too narrow, by our tests, and can be under half the real one."]}, "run_times": {"this_property": ["r²SCAN+rVV10 finite-difference Γ-point phonons with their ground state (8 atoms, 120 k-points): 48 s on 16 vCPUs (AMD EPYC).", "r²SCAN DFPT permittivity and Born charges with their ground state (8 atoms, 120 k-points, 576-point k-mesh for the density and further k-points of its own for the field's response): 2.0 min on 16 vCPUs (AMD EPYC).", "Together these used 45 vCPU-minutes."]}}